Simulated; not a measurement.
{"formula": "BaAu2Al3", "space_group": "C2/m", "property": "plasma frequency and Fermi velocity", "method": {"name": "r²SCAN", "program": "The DFT code and BoltzTraP2 26.3.1", "known_error": "In our tests on 28 metals, its plasma frequencies missed the measured ones by 13% in the median and were mostly too high, most of all in the magnets Fe and FeSn, at 1.7 and 2.6 times the measured."}, "notes": ["BoltzTraP2 interpolated the bands from 1690 irreducible k-points. The sums over the Fermi surface are at 300 K, without spin–orbit coupling. The plasma frequency is Drude's, unscreened. All electrons are taken to have one mean free path λ, which isn't calculated. Correlations that make electrons heavier are left out."], "values": {"plasma_frequency_eV": 4.19, "rms_fermi_velocity_1e5_m_per_s": 6.42, "resistivity_times_mean_free_path_1e-16_ohm_m2": 20.0, "lowest_plasma_frequency_eV": 2.24, "highest_plasma_frequency_eV": 5.8, "resistivity_times_mean_free_path_along_best_axis_1e-16_ohm_m2": 10.9, "resistivity_times_mean_free_path_along_worst_axis_1e-16_ohm_m2": 53.8}, "structure": {"cell": {"a": 16.455, "b": 4.318, "c": 8.231, "beta": 113.68}, "sites": [["Ba", "4i", 0.1521, 0, 0.0708], ["Au", "4i", 0.1784, 0, 0.6291], ["Au", "4i", 0.4794, 0, 0.8084], ["Al", "4i", 0.0281, 0, 0.3601], ["Al", "4i", 0.3174, 0, 0.5615], ["Al", "4i", 0.4062, 0, 0.3362]], "relaxed_in": "r²SCAN", "starting_structure": "a calculated one from the Alexandria database"}, "ground_state": {"method": "r²SCAN", "program": "dft", "energy_above_hull_meV_per_atom": 57, "magnetic_order": "none"}, "notes_on_the_results": {"notes": ["The plasma frequency is 5.80 eV along b, 3.77 along a and 2.24 normal to the ab plane, with a root mean square of 4.19. On their own k-mesh, these sums have 0.36 states per eV and atom at the Fermi level.", "The resistivity times λ is 10.9 × 10⁻¹⁶ Ω m² along b, 24.8 at 3° from a and 53.8 at 3° from the normal to the ab plane, with a harmonic mean of 20.0."]}, "run_times": {"this_property": ["r²SCAN single point with band energies, 8 runs (12 atoms, 200 k-points): from 9 s (bands at 239 k-points) to 38 s (bands at 845 k-points) on 16 vCPUs, summing to 2.3 min.", "BoltzTraP2, band interpolation and Boltzmann transport, 4 runs (12 atoms, 7 bands): from 4 s (85 irreducible k-points) to 14 s (1,690 irreducible k-points) on 4 vCPUs (Intel Xeon), summing to 27 s.", "Together these used 38 vCPU-minutes."]}}